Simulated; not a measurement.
{"material": "amorphous Ge₀.₆Si₀.₄O₂ on GaN", "family": "amorphous insulators on GaN and silicon carbide", "design": {"channel": "GaN", "host": "Ge", "guest": "Si", "share": 0.4, "nitrogen": 0}, "what": "one cell of amorphous Ge₀.₆Si₀.₄O₂", "formula": "Ge23O76Si15", "method": "Quenched from the melt with the learned potential PET-MAD, which also gave the vibrations, and relaxed with its cell in r²SCAN (our DFT code). The gap with vibrations is from one snapshot, so its difference from the gap at rest is noisy. A gap is at Γ. It passes over one filled level for every 20 anions, and up to as many empty ones that are spread over fewer than ten atoms. The optical permittivity is from r²SCAN in VASP.", "check_against_measurements": {"summary": "Barriers for holes were compared with 18 photoemission values from three groups, mostly of simple oxides on GaN. A change of insulator within one group's values was 0.63 eV off, against 1.03 eV for predicting no change, but among the metal oxides alone it was hardly better than predicting no change. Barriers for electrons failed the same check (1.6 eV off, no better than no change), and oxynitrides, the interface's own dipole and the other properties are unchecked.", "properties": {"barrier for holes": {"bar": "missed, with an error in a change of 0.63 eV, where 0.5 was allowed and predicting no change gives 1.03", "least_change_taken_as_resolved": "0.65 eV"}}, "failed": {"barrier for electrons": "an error in a change of 1.63 eV, against a bar of 0.50 and 1.60 for predicting no change"}}, "known_limit": "Against 12 measured cases on GaN and SiC, ten of this method's conduction edges were within about 0.8 eV, as often high as low. MgO's was about 3 eV too low, and that of an oxide of Al and Ti 1.5 eV too high. So a change in the barrier for electrons between insulators was no better than predicting none.", "caveats": ["By our own rule, a cell is partly crystallised if its cations' strongest Bragg peak is over half a perfect crystal's. Glassy ones have 0.15 to 0.4 of it, and some lie between.", "The hybrid's gaps of these glasses can miss those of real films by about 2 eV either way. Silica's is 9.9 eV against a measured 8.9 (Afanas'ev and Stesmans, 2000), and MgO's barriers on GaN are 2.3 eV for holes and 0.1 for electrons, against a measured 1.2 and 2.8 (Supardan and colleagues, 2019)."], "quench_ps": 14.7, "partly_crystallised": false, "density_g_cm3": 3.031, "optical_permittivity_zz": 2.319, "gap_ev": {"r2scan": 4.568, "hse06": 5.808, "dielectric_dependent_pbe0": 8.56, "dielectric_dependent_pbe0_with_vibrations": 8.115}, "cations": {"Ge": {"anions_around": 4.0, "median_bond_angstrom": 1.745}, "Si": {"anions_around": 4.0, "median_bond_angstrom": 1.622}}, "largest_force_left_ev_angstrom": 0.031, "structure_from_learned_potential": {"lattice_angstrom": [[12.148, 0.0, 0.0], [0.0, 12.148, 0.0], [0.0, 0.0, 12.148]], "sites_fractional": [["Ge", 0.6149, 0.5249, 0.7179], ["O", 0.441, 0.3414, 0.7258], ["O", 0.0845, 0.6704, 0.8262], ["O", 0.9243, 0.4138, 0.4262], ["O", 0.7782, 0.8199, 0.594], ["O", 0.7551, 0.9927, 0.9628], ["Ge", 0.2235, 0.4605, 0.9741], ["Ge", 0.6493, 0.5339, 0.0719], ["O", 0.0908, 0.3386, 0.5907], ["Si", 0.994, 0.0766, 0.5117], ["O", 0.2299, 0.1883, 0.4804], ["O", 0.956, 0.0588, 0.2229], ["Si", 0.3095, 0.3532, 0.7424], ["O", 0.5427, 0.0754, 0.7574], ["O", 0.3364, 0.8026, 0.195], ["O", 0.6204, 0.9558, 0.1626], ["O", 0.712, 0.0566, 0.3437], ["Si", 0.4187, 0.4842, 0.1294], ["O", 0.5191, 0.8358, 0.7676], ["O", 0.1746, 0.0818, 0.9318], ["Ge", 0.6609, 0.9299, 0.2977], ["Ge", 0.9886, 0.3662, 0.8886], ["O", 0.0691, 0.1071, 0.6193], ["O", 0.5141, 0.4983, 0.0346], ["Ge", 0.6466, 0.2756, 0.084], ["Ge", 0.4474, 0.7132, 0.7374], ["O", 0.8195, 0.5773, 0.2957], ["O", 0.8654, 0.8079, 0.9131], ["O", 0.2558, 0.2336, 0.7116], ["O", 0.778, 0.2616, 0.3723], ["O", 0.4448, 0.0948, 0.4736], ["O", 0.6445, 0.2477, 0.945], ["O", 0.7412, 0.5906, 0.972], ["O", 0.1338, 0.1521, 0.2358], ["Si", 0.6412, 0.1301, 0.6856], ["Si", 0.7997, 0.9478, 0.6294], ["O", 0.3516, 0.8876, 0.4972], ["O", 0.9654, 0.4651, 0.7871], ["O", 0.0366, 0.2379, 0.8392], ["Ge", 0.1559, 0.617, 0.4099], ["Ge", 0.0845, 0.0232, 0.2867], ["O", 0.5767, 0.4488, 0.6013], ["Si", 0.3357, 0.6853, 0.2557], ["O", 0.7391, 0.1943, 0.755], ["O", 0.4433, 0.6938, 0.595], ["O", 0.0741, 0.556, 0.6146], ["Si", 0.2902, 0.926, 0.1949], ["Ge", 0.3651, 0.2104, 0.4403], ["O", 0.2161, 0.7062, 0.5066], ["O", 0.3405, 0.9757, 0.8308], ["Ge", 0.6392, 0.9319, 0.0237], ["Ge", 0.483, 0.9643, 0.8244], ["Si", 0.1546, 0.4549, 0.5804], ["Si", 0.4767, 0.2838, 0.2449], ["O", 0.6489, 0.7913, 0.9965], ["Ge", 0.7791, 0.7288, 0.9964], ["O", 0.394, 0.606, 0.1705], ["O", 0.9608, 0.1931, 0.4542], ["Si", 0.6977, 0.1834, 0.3017], ["Ge", 0.0409, 0.1282, 0.9341], ["Ge", 0.0079, 0.5923, 0.7364], ["O", 0.3102, 0.7238, 0.7778], ["Ge", 0.4267, 0.9699, 0.4071], ["O", 0.9013, 0.6809, 0.706], ["O", 0.0156, 0.6365, 0.3955], ["O", 0.1871, 0.4826, 0.4536], ["O", 0.2114, 0.6421, 0.2806], ["O", 0.083, 0.4243, 0.9838], ["O", 0.5768, 0.2381, 0.3222], ["O", 0.8312, 0.9512, 0.758], ["O", 0.4653, 0.4167, 0.2354], ["O", 0.2796, 0.3873, 0.8655], ["O", 0.2449, 0.6033, 0.9708], ["O", 0.5482, 0.8995, 0.3811], ["O", 0.3074, 0.4237, 0.0845], ["O", 0.6866, 0.4315, 0.8005], ["Si", 0.5091, 0.3333, 0.6099], ["O", 0.1602, 0.9167, 0.2303], ["O", 0.7018, 0.4064, 0.1138], ["Si", 0.9073, 0.2898, 0.3778], ["O", 0.641, 0.6327, 0.1782], ["O", 0.4041, 0.6918, 0.3706], ["O", 0.0672, 0.003, 0.4265], ["O", 0.4226, 0.3231, 0.509], ["O", 0.2618, 0.4485, 0.66], ["O", 0.6899, 0.6418, 0.6826], ["O", 0.9577, 0.283, 0.2533], ["O", 0.8534, 0.3311, 0.9262], ["O", 0.0051, 0.1992, 0.0553], ["O", 0.5206, 0.9787, 0.9622], ["O", 0.8204, 0.611, 0.5172], ["O", 0.5057, 0.5907, 0.788], ["Ge", 0.7342, 0.3046, 0.8487], ["Ge", 0.3549, 0.744, 0.4952], ["O", 0.6952, 0.0305, 0.6145], ["O", 0.8955, 0.9992, 0.5531], ["O", 0.1883, 0.835, 0.9439], ["O", 0.8433, 0.7359, 0.1253], ["Ge", 0.2539, 0.964, 0.945], ["O", 0.963, 0.0103, 0.9147], ["Ge", 0.7601, 0.6924, 0.2355], ["Ge", 0.8989, 0.555, 0.412], ["Si", 0.7982, 0.6896, 0.6218], ["Ge", 0.2108, 0.7086, 0.8792], ["O", 0.3651, 0.2371, 0.2996], ["O", 0.5085, 0.2467, 0.12], ["O", 0.3546, 0.9991, 0.2861], ["O", 0.5886, 0.2268, 0.6106], ["Ge", 0.1621, 0.2142, 0.6052], ["O", 0.7413, 0.811, 0.316], ["O", 0.7244, 0.189, 0.1695], ["Si", 0.0097, 0.18, 0.1865], ["Si", 0.8536, 0.9403, 0.8877], ["O", 0.3104, 0.9797, 0.0756]]}, "structure_after_r2scan": {"lattice_angstrom": [[12.358, -0.156, -0.021], [-0.156, 11.699, -0.108], [-0.021, -0.108, 12.539]], "sites_fractional": [["Ge", 0.6158, 0.5232, 0.732], ["O", 0.4396, 0.3316, 0.7234], ["O", 0.0857, 0.6728, 0.8319], ["O", 0.9333, 0.4218, 0.4239], ["O", 0.7781, 0.8148, 0.6014], ["O", 0.7546, 0.9935, 0.9417], ["Ge", 0.2286, 0.4502, 0.9623], ["Ge", 0.6431, 0.5369, 0.0735], ["O", 0.0978, 0.3321, 0.5861], ["Si", 0.9866, 0.0712, 0.4997], ["O", 0.2398, 0.1836, 0.4719], ["O", 0.945, 0.0536, 0.2127], ["Si", 0.3101, 0.3401, 0.7371], ["O", 0.5405, 0.0832, 0.7653], ["O", 0.3266, 0.8047, 0.212], ["O", 0.648, 0.9731, 0.1481], ["O", 0.6967, 0.0647, 0.3474], ["Si", 0.4129, 0.4872, 0.1208], ["O", 0.5104, 0.8418, 0.7676], ["O", 0.1738, 0.0856, 0.9517], ["Ge", 0.6574, 0.9377, 0.2816], ["Ge", 0.9883, 0.3655, 0.885], ["O", 0.0724, 0.0947, 0.5971], ["O", 0.5084, 0.5131, 0.0335], ["Ge", 0.6472, 0.2664, 0.0899], ["Ge", 0.4414, 0.7131, 0.7336], ["O", 0.8322, 0.5931, 0.2989], ["O", 0.8599, 0.7997, 0.9056], ["O", 0.2558, 0.2173, 0.6986], ["O", 0.7791, 0.2714, 0.378], ["O", 0.4582, 0.0994, 0.4562], ["O", 0.6564, 0.23, 0.9567], ["O", 0.7382, 0.5851, 0.9774], ["O", 0.1199, 0.153, 0.2385], ["Si", 0.6398, 0.1302, 0.6928], ["Si", 0.8022, 0.9479, 0.6343], ["O", 0.3802, 0.8872, 0.4974], ["O", 0.9691, 0.4598, 0.7806], ["O", 0.0311, 0.2289, 0.8445], ["Ge", 0.1536, 0.6223, 0.4202], ["Ge", 0.068, 0.0163, 0.2781], ["O", 0.5828, 0.4476, 0.6146], ["Si", 0.3244, 0.68, 0.2626], ["O", 0.7359, 0.2004, 0.7593], ["O", 0.44, 0.6855, 0.5959], ["O", 0.0902, 0.5586, 0.6245], ["Si", 0.2766, 0.9282, 0.2017], ["Ge", 0.3729, 0.2137, 0.4352], ["O", 0.2204, 0.7205, 0.5067], ["O", 0.342, 0.9894, 0.8492], ["Ge", 0.6458, 0.9362, 0.0147], ["Ge", 0.4801, 0.971, 0.8326], ["Si", 0.1628, 0.4537, 0.5841], ["Si", 0.4802, 0.2884, 0.2417], ["O", 0.6506, 0.7888, 0.9978], ["Ge", 0.7791, 0.7282, 0.9974], ["O", 0.3731, 0.6054, 0.1687], ["O", 0.9607, 0.1929, 0.4454], ["Si", 0.6958, 0.1958, 0.306], ["Ge", 0.0411, 0.1257, 0.944], ["Ge", 0.0154, 0.5929, 0.7366], ["O", 0.3059, 0.7255, 0.7701], ["Ge", 0.4263, 0.9702, 0.393], ["O", 0.9157, 0.6824, 0.6956], ["O", 0.0166, 0.6501, 0.4204], ["O", 0.1919, 0.4866, 0.4621], ["O", 0.2012, 0.6382, 0.2905], ["O", 0.0876, 0.426, 0.9732], ["O", 0.5811, 0.2596, 0.3198], ["O", 0.8514, 0.9536, 0.7538], ["O", 0.4656, 0.4227, 0.2209], ["O", 0.2758, 0.3668, 0.8577], ["O", 0.2596, 0.5961, 0.953], ["O", 0.5303, 0.8985, 0.3301], ["O", 0.3104, 0.4142, 0.0697], ["O", 0.6627, 0.426, 0.8246], ["Si", 0.511, 0.3294, 0.6137], ["O", 0.1455, 0.9134, 0.2172], ["O", 0.6921, 0.4071, 0.1139], ["Si", 0.9081, 0.2941, 0.376], ["O", 0.6457, 0.6341, 0.1826], ["O", 0.3967, 0.6781, 0.3719], ["O", 0.0431, 0.9885, 0.4108], ["O", 0.4298, 0.326, 0.5118], ["O", 0.2681, 0.4421, 0.6608], ["O", 0.7085, 0.6313, 0.7021], ["O", 0.9496, 0.286, 0.2527], ["O", 0.8541, 0.3407, 0.926], ["O", 0.0022, 0.2033, 0.0587], ["O", 0.5239, 0.9793, 0.9649], ["O", 0.814, 0.604, 0.5211], ["O", 0.5058, 0.5957, 0.7877], ["Ge", 0.7318, 0.3043, 0.861], ["Ge", 0.3608, 0.7397, 0.4948], ["O", 0.6938, 0.023, 0.6317], ["O", 0.8845, 0.0041, 0.5491], ["O", 0.2006, 0.8319, 0.9515], ["O", 0.8422, 0.7443, 0.1226], ["Ge", 0.2585, 0.9701, 0.9599], ["O", 0.9664, 0.0002, 0.9244], ["Ge", 0.7652, 0.6996, 0.2331], ["Ge", 0.8989, 0.5654, 0.4172], ["Si", 0.804, 0.6829, 0.6281], ["Ge", 0.2159, 0.7078, 0.8752], ["O", 0.3713, 0.2444, 0.3], ["O", 0.5118, 0.2334, 0.1255], ["O", 0.3252, 0.0045, 0.3012], ["O", 0.5887, 0.2206, 0.612], ["Ge", 0.1679, 0.2044, 0.5903], ["O", 0.7398, 0.8225, 0.31], ["O", 0.7286, 0.1951, 0.1798], ["Si", 0.0008, 0.1813, 0.1856], ["Si", 0.8572, 0.9368, 0.8807], ["O", 0.3108, 0.9829, 0.0889]]}, "run_times": ["r²SCAN and HSE06 on the channel's crystal in our DFT code (4 atoms): 11 s on 16 vCPUs (Intel Xeon).", "melt, quench and vibrations of the glass with PET-MAD, 6 runs (114 atoms): 2,387 to 2,602 s each on 4 vCPUs (AMD EPYC).", "r²SCAN relaxation of the glass in our DFT code, 6 runs (114 atoms): 89 to 183 s each on 16 vCPUs (AMD EPYC).", "levels of the glass in our DFT code, once with HSE06 and twice with dielectric-dependent PBE0, 6 runs (114 atoms): 333 to 648 s each on 16 vCPUs (AMD EPYC, Intel Xeon).", "melt and quench of the insulator on the channel with PET-MAD, 10 runs (297 atoms): 989 to 3,298 s each on 16 vCPUs (AMD EPYC, Intel Xeon).", "r²SCAN relaxation of the stack in our DFT code, 10 runs (387 atoms): 531 to 1,775 s each on 16 vCPUs (AMD EPYC, Intel Xeon)."]}